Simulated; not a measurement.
{"formula": "Ti3Ag4", "space_group": "I4/mmm", "property": "relaxed structure and formation energy", "method": {"name": "r²SCAN", "program": "dft", "known_error": "On alloys and other crystals with few anions or none in our tests, it missed measured formation enthalpies by 0.05 eV per atom and volumes by 1.5% on average. Its competing phases and elements may have used any of our builds. Put on one zero, their energies agreed within 0.13 meV per atom in nine of ten, but about one magnetic run in fifty ended in another state."}, "notes": ["A learned potential took the relaxation's first steps, and DFT finished it. No distortion of lower symmetry was looked for, except any that an order of spins or orbitals brings, so the crystal may be unstable against one.", "The hull is built from a list of measured and predicted phases of these elements, in the same method. Most of those were relaxed by a learned potential and then loosely by DFT, which in a few left the potential's cell as it was.", "In our tests the cohesive energies of 22 transition metals missed by 0.4 eV per atom on average, and a compound carries its elements' errors in proportion.", "The states at the Fermi level are averaged over about 0.1 eV.", "A label such as Ti1 counts that element's sites, in the structure's order.", "The formation energy is relative to ω-Ti (lower in r²SCAN than its usual form) and fcc Ag.", "Our list of phases has no other structure of this formula, so none was compared.", "r²SCAN can give a metal moments that are too large, or that the real one lacks, and can choose the wrong order."], "caution": "Some of these results are doubtful; see the notes after them.", "values": {"formation_energy_eV_per_atom": 0.006, "energy_above_hull_meV_per_atom": 53, "cohesive_energy_eV_per_atom": 3.64, "band_gap_eV": 0.0, "states_at_fermi_level_per_eV_per_atom": 0.43, "unenhanced_sommerfeld_coefficient_mJ_per_K2_per_mol_of_atoms": 1.0, "density_g_per_cm3": 8.08, "volume_Å3_per_atom": 16.89, "magnetic_order": "antiferromagnetic", "kind_of_order_is_decided_in_this_method": false, "net_moment_μB_per_formula_unit": 0.0, "dimensions_of_bonding": 3, "is_polar": false, "nearest_neighbours_Å": {"Ti–Ag": 2.79}, "neighbours": {"Ti1": "10 Ag (8 at 2.79 and 2 at 3.06 Å) and 4 Ti at 3.32 Å", "Ti2": "6 Ag (4 at 2.79, 1 at 3.07 and 1 at 3.12 Å) and 8 Ti (4 at 2.84 and 4 at 3.32 Å)", "Ag1": "6 Ti (4 at 2.79, 1 at 3.06 and 1 at 3.12 Å) and 4 Ag at 2.81 Å", "Ag2": "5 Ti (4 at 2.79 and 1 at 3.07 Å) and 5 Ag (4 at 2.81 and 1 at 3.02 Å)"}, "lowest_mixture_of_other_formulas": [{"formula": "TiAg", "space_group": "P4/nmm", "share_of_atoms": 0.857, "formation_energy_eV_per_atom": -0.054, "structure_is_from": "the Materials Project"}, {"formula": "Ag", "share_of_atoms": 0.143}], "energy_above_that_mixture_meV_per_atom": 53}, "structure": {"cell": {"a": 3.315, "c": 21.512}, "sites": [["Ti", "2a", 0, 0, 0], ["Ti", "4e", 0, 0, 0.2871], ["Ag", "4e", 0, 0, 0.1422], ["Ag", "4e", 0, 0, 0.4299]], "relaxed_in": "r²SCAN", "before_relaxation": {"source": "a calculated one from the Open Quantum Materials Database", "space_group": "I4/mmm", "cell": {"a": 3.318, "c": 21.285}, "sites": [["Ti", "2a", 0, 0, 0], ["Ti", "4e", 0, 0, 0.2865], ["Ag", "4e", 0, 0, 0.1428], ["Ag", "4e", 0, 0, 0.4303]]}}, "notes_on_the_results": {"notes": ["The relaxed crystal is itself among the listed phases, one built by analogy with a form of Ti₃Cu₄.", "The magnetic order is undecided, since the lowest states are too close to rank with confidence."]}, "run_times": {"relaxation_and_ground_state": ["The learned potential PET-MAD, first guess at the structure, which DFT may not use (7 atoms): 12 s on 4 vCPUs (Intel Xeon).", "r²SCAN single point, 10 runs: from 9 s (7 atoms, 256 k-points, light settings) to 72 s (14 atoms, 128 k-points, spin-polarised, light settings) on 4 vCPUs (Intel Xeon), summing to 4.4 min.", "r²SCAN single point, 5 runs (spin-polarised): from 24 s (14 atoms, 196 k-points, light settings) to 87 s (28 atoms, 128 k-points, light settings) on 16 vCPUs (Intel Xeon), summing to 4.3 min.", "r²SCAN relaxation (7 atoms, 324 k-points, spin-polarised, 5 steps): 6 s on 16 vCPUs (AMD EPYC).", "r²SCAN single point with band energies (14 atoms, 512 k-points, bands at 120 k-points, spin-polarised): 57 s on 16 vCPUs (Intel Xeon).", "Together these used 1.7 vCPU-hours."]}}